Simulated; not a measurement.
{"formula": "Hf5Zr", "space_group": "P-62m", "property": "orbital make-up of the electronic states", "method": {"name": "r²SCAN, with Löwdin's projections of the states", "program": "our DFT code", "known_error": "In our tests on 61 crystals, our DFT code and VASP agreed within 0.05 eV on a centre and 1 point on a share nine times in ten, but another choice of orbitals often changes a share by 10 to 60% of itself, and typically moves a centre by 0.1 eV, or by 0.3 for an early metal's d and 0.7 for a metal's p."}, "notes": ["Our DFT code projects the states on free atoms' orbitals, made orthogonal by Löwdin's method, and our own script averages over energy, so counts and shares are approximate.", "A shell's centre is the mean energy of the middle 80% of its filled states, over all its element's atoms, and its marks are the means around their 10% and 90% points. Its count includes its share of the bonds, so a formally empty shell has one too.", "Energies are from the Fermi level, and states are counted down to −17 eV. A shell may have gaps between its marks, so its centre is a mean and needn't be a level. Weight in a distant band can pull a mark far out, and the centre too.", "Densities of states are of both spins, and are converged to about 5%, except beside narrow peaks and in dips. Those at the Fermi level are averaged over about 0.1 eV, so beside a steep edge they take in its tail.", "The rest of the states lies in shells that aren't named, such as most elements' outer s, or in no orbital, as between the atoms. Most metals' empty p shells aren't projected on, so their neighbours' counts and shares take in part of that weight.", "These states are calculated without spin–orbit coupling, which would split Hf 5d."], "structure": {"cell": {"a": 5.555, "c": 5.064}, "sites": [["Hf", "2c", "1/3", "2/3", 0], ["Hf", "3g", 0.3365, 0, 0.5], ["Zr", "1a", 0, 0, 0]], "relaxed_in": "r²SCAN", "starting_structure": "a calculated one from the Open Quantum Materials Database"}, "values": {"filled_shells": {"Hf 5d": {"electrons_per_atom": 3.0, "centre_eV": -1.75, "lower_mark_eV": -3.4, "upper_mark_eV": -0.5}, "Zr 4d": {"electrons_per_atom": 3.1, "centre_eV": -1.73, "lower_mark_eV": -3.5, "upper_mark_eV": -0.5}}, "states_at_the_fermi_level_per_eV_per_atom": 0.65, "mean_states_per_eV_per_atom_in_ranges_from_the_fermi_level": {"−1.5 to 0 eV": 1.05, "−0.3 to 0 eV": 0.6, "0 to 0.3 eV": 0.92, "0 to 1.5 eV": 1.4}, "shares_at_the_fermi_level_percent": {"Hf 5d": 72, "Zr 4d": 16, "the rest": 12}, "states_at_the_fermi_level_per_eV_per_atom_of_its_element": {"Hf 5d": 0.56, "Zr 4d": 0.63}}, "ground_state": {"method": "r²SCAN", "program": "our DFT code", "energy_above_hull_meV_per_atom": 12, "magnetic_order": "none"}, "notes_on_the_results": {"notes": ["Within 1.5 eV of the Fermi level the density of states, per eV and atom and averaged over about 0.1 eV, is highest (1.65) at +0.90 eV. Within 1.5 eV of the Fermi level it is lowest (0.58) at −0.40 eV."]}, "run_times": {"this_property": ["Our DFT code, r²SCAN single point with density of states (6 atoms, 448 k-points, 2,548-point k-mesh for the density of states): 76 s on 4 vCPUs (AMD EPYC)."]}}